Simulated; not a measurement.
{"subject": "A step of wet etching: the Si–O bond of Si(CH₃)(OH)₂–OSiH₃, attacked in water by HF with acetic acid, with 3 further water molecules", "context": "The cluster is a free molecule that stands for one site of a low-k organosilicate, with no lattice to hold it. The etchant is met in HF diluted with acetic acid. Clusters and etchants are crossed systematically, so this needn't be a workable etch, and one step's rate isn't a film's etch rate.", "cluster_smiles": "C[Si:1](O)(O)[O:2][SiH3]", "etchant_smiles": "[FH:3].CC(O)=O", "numbered_atoms": "1 is the centre, 2 leaves it, and 3 or an atom like it attacks. Protons on N, O, S and halogens are free to move, so the names are of the starting forms.", "total_charge": 0, "method": {"search": "A learned potential (OrbMol-v2), with a correction for the solvent that we fitted to DFT, searched at random for the complexes, intermediates and saddles, with protons passing directly or by way of the other molecules. It kept only paths on which the named etchant breaks the named bond, though a water may bind the centre too, and which leave the cluster's other bonds whole. So an attack by another of the molecules, on another bond or on a capping group may be faster. Most of that search ran on a quicker network that we taught to copy the potential, which then refined the lowest. All structures are closed shells, so no path by way of radicals, or of the solid's own electrons and holes, was searched.", "structures_and_vibrations": "B3LYP-D4 in PySCF, in a C-PCM continuum of water with SMD's radii (but at least 2 Å for metals), then converged the lowest candidates, followed each saddle downhill to both its ends by relaxations in short steps, and gave the vibrations, by differences of its forces. Its basis is def2-SVP on H to F, and def2-TZVP on heavier atoms without the main groups' f functions, with diffuse functions on N, chalcogens and halogens. Every structure, vibration and energy here is from DFT or beyond. ", "energies": "Final energies are single points by PySCF, in the def2-TZVPD basis with density fitting, in SMD's continuum of water at 25 °C, with SMD18's radii for Br and I and at least 2 Å for each metal. Elements past Kr have def2's scalar-relativistic core potentials, and there is no other relativity, no spin–orbit coupling and no counterpoise correction. The second continuum is C-PCM, with 1.2 times the van der Waals radii (1.32 Å for H, and at least 2.4 Å for metals) and no surface tensions. The values in a vacuum are on the same structures. There most ions with two or more negative charges don't bind their last electrons, which only the basis holds in. CCSD(T) is a composite estimate of its basis limit in a vacuum, with ωB97M-V's solvation energy added: Hartree–Fock in quadruple zeta, MP2's correlation extrapolated from triple and quadruple zeta (both by PySCF), and Psi4's DLPNO-CCSD(T) less its local MP2 in triple zeta, with its normal cut-offs, but for a tight one on pairs and looser ones on triples. The bases are jun-cc-pV(n+d)Z for H, B to F and Al to Cl, cc-pwCVnZ for the d block, and aug-cc-pwCVnZ less its highest diffuse shell for the heavier p block, with core potentials from Cu on. The d block's outer cores and the heavier p block's d shells are correlated, and other cores are frozen. On 14 small reactions of ours, the local approximation was 0.014 eV (0.6% of their mean size) from canonical CCSD(T) on average, and at most 0.04 eV (3%), and bound every complex a little too weakly.", "charges_and_bond_orders": "Charges, Wiberg's bond orders (both in intrinsic atomic orbitals) and frontier levels are ωB97M-V's in SMD. Atoms are numbered by their lines in that point's own structure, and angles are in degrees.", "free_energies": "A free energy adds to each method's energy the zero-point and thermal terms of a rigid rotor and harmonic oscillator, with Grimme's free-rotor entropy for soft modes, at 1 mol/L. Each state is the lowest arrangement that was found for it, with no symmetry number or entropy of conformers, so values are for one bond. Changes of conformer and of hydrogen bonds, the moves of protons away from an intermediate's centre or within the reactants' and products' complexes, and a metal's uptake of water are all taken to be fast.", "barriers_and_rates": "The barrier is the largest rise in free energy along the path, from the separate reactants, their complex, or any intermediate that is reached before that rise's top. B3LYP-D4, with estimated thermal terms, judges which minima off the path are so reached. But where such a minimum seemed deep enough to raise the barrier, and its way in lay within about 30 kJ/mol of that top, ωB97M-V at 25 °C settles it for all methods. Every method's barrier is along the path that is lowest by ωB97M-V, which needn't be its own lowest. Rates are Eyring's, with no tunnelling or recrossing. The continuum is that of pure water at 25 °C at every temperature, which is a rough stand-in for a hot or concentrated bath, and its own entropy is counted in the energy. Bringing molecules together costs a gas's entropy here, so a barrier from the separate reactants probably grows too fast with temperature, by roughly 15 kJ/mol in 100 K, and these rates give no reliable activation energy."}, "known_errors": "These calculations missed their check against measurements, in every method. On 31 measured rates of molecules in water, ωB97M-V's barriers are 13 kJ/mol (17%) off on average, which is over a hundredfold in rate. It orders 49 of 53 clearly different pairs of molecules' rates rightly, but its differences are about as far off as the measured ones are large. Against 19 etch rates of Si, Ge and their compounds, each taken as one site's barrier, it's 27 kJ/mol (30%) off, and orders only 16 of 21 clear pairs rightly, so it doesn't predict selectivities. Its 22 activation energies are 30 kJ/mol (51%) too low on average. No molecule tested an oxidation, fluoride's attack on Si, or any bond of Si or Ge but Si–O, and nothing tested HfO₂, ZrO₂, a low-k film or any III–V compound but AlN. For Si–O bonds, ωB97M-V's barriers are 13 kJ/mol (19%) too high on average for four methylsiloxanes with H₃O⁺ and OH⁻, but 30 (30%) too low against six etch rates of silica. In our own tests, three new searches in place of the one, with an earlier and less thorough way of following them up, moved 102 barriers by 4 kJ/mol (6%) on average, 13 of them by over 10, and by at most 26. Converging and vibrating the structures again in a triple-zeta basis on every atom moved 21 smaller cases' barriers by 1.2 kJ/mol (1.4%) on average, and by at most 4. The forces leave out the grid's response. Adding it, on a finer grid, moved 34 structures' free energies by 0.3 kJ/mol on average (0.4% of a typical barrier), and by at most 3.", "separate_reactants": {"about": "The zero of every level is the cluster alone at 1 mol/L, and the etchant together with its waters at 1 mol/L, each in the continuum. That leaves out the coming together of C₂H₄O₂ and HF from a dilute bath, whose free energy is +5 kJ/mol by ωB97M-V at 1 mol/L, from three waters round each.", "cluster": {"centre": "Si2", "centre's_charge": 1.86, "centre's_neighbours": [{"atoms": "Si2–O5", "group": "O(Si), which leaves", "length_ang": 1.635, "bond_order": 0.72, "charge": -1.02, "hydrogen_bonds_accepted": 0}, {"atoms": "Si2–C1", "group": "CH₃", "length_ang": 1.839, "bond_order": 0.8, "charge": -0.94, "angle_from_the_leaving_atom": 112}, {"atoms": "Si2–O3", "group": "OH", "length_ang": 1.648, "bond_order": 0.75, "charge": -0.91, "hydrogen_bonds_accepted": 0, "angle_from_the_leaving_atom": 110}, {"atoms": "Si2–O4", "group": "OH", "length_ang": 1.653, "bond_order": 0.74, "charge": -0.92, "hydrogen_bonds_accepted": 0, "angle_from_the_leaving_atom": 104}], "highest_filled_eV": -10.98, "lowest_empty_eV": 0.73}, "etchant_with_its_waters": {"molecules": "C₂H₄O₂ + HF + 3 H₂O", "highest_filled_eV": -10.749}}, "mechanism": "associative: the centre takes a new group, and the bond breaks afterwards", "lowest_path_found": [{"point": "the reactants' complex", "molecules": "Si₂CH₈O₃ + C₂H₄O₂ + F⁻ + H₃O⁺ + 2 H₂O", "free_energy_at_25_C_kJ_per_mol": {"ωB97M-V": 19.2, "PBE0-D3(BJ)": 10.6, "r²SCAN-D4": 9.3, "LC-ωPBE-D3(BJ)": 15.5, "ωB97M-V in C-PCM": 21.4}, "energy_without_thermal_terms_by_ωB97M-V_kJ_per_mol": -39.4, "centre": "Si2", "centre's_charge": 1.83, "centre's_neighbours": [{"atoms": "Si2–O5", "group": "O(Si), which leaves", "length_ang": 1.634, "bond_order": 0.73, "charge": -1.01, "hydrogen_bonds_accepted": 0}, {"atoms": "Si2–C1", "group": "CH₃", "length_ang": 1.836, "bond_order": 0.82, "charge": -0.93, "angle_from_the_leaving_atom": 111}, {"atoms": "Si2–O3", "group": "OH", "length_ang": 1.656, "bond_order": 0.73, "charge": -0.89, "hydrogen_bonds_accepted": 1, "angle_from_the_leaving_atom": 110}, {"atoms": "Si2–O4", "group": "OH", "length_ang": 1.655, "bond_order": 0.72, "charge": -0.9, "hydrogen_bonds_accepted": 1, "angle_from_the_leaving_atom": 105}]}, {"point": "saddle 1", "what": "Between the two ends of its descents, Si2–F7 forms.", "unstable_mode_per_cm": "136i", "that_mode_mostly_changes": ["Si2–F7"], "free_energy_at_25_C_kJ_per_mol": {"ωB97M-V": 59.0, "PBE0-D3(BJ)": 59.0, "r²SCAN-D4": 50.1, "LC-ωPBE-D3(BJ)": 61.4, "ωB97M-V in C-PCM": 67.1}, "energy_without_thermal_terms_by_ωB97M-V_kJ_per_mol": -10.4, "centre": "Si2", "centre's_charge": 1.81, "centre's_neighbours": [{"atoms": "Si2–O5", "group": "O(Si), which leaves", "length_ang": 1.704, "bond_order": 0.61, "charge": -1.02, "hydrogen_bonds_accepted": 1}, {"atoms": "Si2–C1", "group": "CH₃", "length_ang": 1.856, "bond_order": 0.79, "charge": -0.92, "angle_from_the_leaving_atom": 102}, {"atoms": "Si2–O3", "group": "OH", "length_ang": 1.66, "bond_order": 0.74, "charge": -0.9, "hydrogen_bonds_accepted": 0, "angle_from_the_leaving_atom": 96}, {"atoms": "Si2–O4", "group": "OH", "length_ang": 1.676, "bond_order": 0.68, "charge": -0.86, "hydrogen_bonds_accepted": 1, "angle_from_the_leaving_atom": 96}, {"atoms": "Si2–F7", "group": "F", "length_ang": 2.208, "bond_order": 0.21, "charge": -0.67, "hydrogen_bonds_accepted": 1, "angle_from_the_leaving_atom": 174}]}, {"point": "intermediate 1", "what": "an adduct", "molecules": "Si₂CH₈O₃F⁻ + C₂H₄O₂ + H₃O⁺ + 2 H₂O", "free_energy_at_25_C_kJ_per_mol": {"ωB97M-V": 49.7, "PBE0-D3(BJ)": 51.3, "r²SCAN-D4": 42.4, "LC-ωPBE-D3(BJ)": 53.1, "ωB97M-V in C-PCM": 57.4}, "energy_without_thermal_terms_by_ωB97M-V_kJ_per_mol": -21.9, "centre": "Si2", "centre's_charge": 1.81, "centre's_neighbours": [{"atoms": "Si2–O5", "group": "O(Si), which leaves", "length_ang": 1.753, "bond_order": 0.54, "charge": -1.02, "hydrogen_bonds_accepted": 1}, {"atoms": "Si2–C1", "group": "CH₃", "length_ang": 1.869, "bond_order": 0.77, "charge": -0.93, "angle_from_the_leaving_atom": 97}, {"atoms": "Si2–O3", "group": "OH", "length_ang": 1.678, "bond_order": 0.72, "charge": -0.9, "hydrogen_bonds_accepted": 0, "angle_from_the_leaving_atom": 91}, {"atoms": "Si2–O4", "group": "OH", "length_ang": 1.701, "bond_order": 0.65, "charge": -0.85, "hydrogen_bonds_accepted": 1, "angle_from_the_leaving_atom": 91}, {"atoms": "Si2–F7", "group": "F", "length_ang": 1.883, "bond_order": 0.36, "charge": -0.63, "hydrogen_bonds_accepted": 1, "angle_from_the_leaving_atom": 175}], "imaginary_modes_counted_as_real_per_cm": ["9i"]}, {"point": "saddle 2", "what": "Between the two ends of its descents, H33 moves from O14 to O4.", "unstable_mode_per_cm": "466i", "that_mode_mostly_changes": ["O14–H33", "O4–H33"], "free_energy_at_25_C_kJ_per_mol": {"ωB97M-V": 47.1, "PBE0-D3(BJ)": 48.4, "r²SCAN-D4": 39.3, "LC-ωPBE-D3(BJ)": 49.6, "ωB97M-V in C-PCM": 51.9}, "energy_without_thermal_terms_by_ωB97M-V_kJ_per_mol": -18.4, "note": "By ωB97M-V, with the thermal terms, it lies under a neighbouring minimum, and so is no barrier from that side.", "centre": "Si2", "centre's_charge": 1.82, "centre's_neighbours": [{"atoms": "Si2–O5", "group": "O(Si), which leaves", "length_ang": 1.744, "bond_order": 0.55, "charge": -1.02, "hydrogen_bonds_accepted": 1}, {"atoms": "Si2–C1", "group": "CH₃", "length_ang": 1.865, "bond_order": 0.78, "charge": -0.93, "angle_from_the_leaving_atom": 97}, {"atoms": "Si2–O3", "group": "OH", "length_ang": 1.674, "bond_order": 0.73, "charge": -0.9, "hydrogen_bonds_accepted": 0, "angle_from_the_leaving_atom": 92}, {"atoms": "Si2–O4", "group": "OH₂", "length_ang": 1.736, "bond_order": 0.58, "charge": -0.76, "hydrogen_bonds_accepted": 0, "angle_from_the_leaving_atom": 89}, {"atoms": "Si2–F7", "group": "F", "length_ang": 1.838, "bond_order": 0.39, "charge": -0.62, "hydrogen_bonds_accepted": 1, "angle_from_the_leaving_atom": 172}], "other_changing_bonds": [{"atoms": "O4–H33", "length_ang": 1.175, "bond_order": 0.44}, {"atoms": "O14–H33", "length_ang": 1.244, "bond_order": 0.39}]}, {"point": "intermediate 2", "what": "an adduct", "molecules": "Si₂CH₉O₃F + C₂H₄O₂ + 3 H₂O", "free_energy_at_25_C_kJ_per_mol": {"ωB97M-V": 24.8, "PBE0-D3(BJ)": 34.6, "r²SCAN-D4": 27.6, "LC-ωPBE-D3(BJ)": 33.4, "ωB97M-V in C-PCM": 28.3}, "energy_without_thermal_terms_by_ωB97M-V_kJ_per_mol": -47.1, "centre": "Si2", "centre's_charge": 1.82, "centre's_neighbours": [{"atoms": "Si2–O5", "group": "O(Si), which leaves", "length_ang": 1.656, "bond_order": 0.7, "charge": -1.02, "hydrogen_bonds_accepted": 0}, {"atoms": "Si2–C1", "group": "CH₃", "length_ang": 1.857, "bond_order": 0.81, "charge": -0.92, "angle_from_the_leaving_atom": 121}, {"atoms": "Si2–O3", "group": "OH", "length_ang": 1.67, "bond_order": 0.71, "charge": -0.87, "hydrogen_bonds_accepted": 1, "angle_from_the_leaving_atom": 115}, {"atoms": "Si2–O4", "group": "OH₂", "length_ang": 2.102, "bond_order": 0.29, "charge": -0.73, "hydrogen_bonds_accepted": 0, "angle_from_the_leaving_atom": 82}, {"atoms": "Si2–F7", "group": "F", "length_ang": 1.693, "bond_order": 0.52, "charge": -0.63, "hydrogen_bonds_accepted": 0, "angle_from_the_leaving_atom": 95}]}, {"point": "saddle 3", "what": "Between the two ends of its descents, Si2–O5 breaks, H23 moves from O4 to O11 and H27 moves from O10 to O5.", "unstable_mode_per_cm": "320i", "that_mode_mostly_changes": ["O11–H23", "O4–H23"], "free_energy_at_25_C_kJ_per_mol": {"ωB97M-V": 55.1, "PBE0-D3(BJ)": 52.3, "r²SCAN-D4": 45.7, "LC-ωPBE-D3(BJ)": 53.2, "ωB97M-V in C-PCM": 53.6}, "energy_without_thermal_terms_by_ωB97M-V_kJ_per_mol": 0.6, "centre": "Si2", "centre's_charge": 1.85, "centre's_neighbours": [{"atoms": "Si2–O5", "group": "OH(Si), which leaves", "length_ang": 1.956, "bond_order": 0.35, "charge": -0.86, "hydrogen_bonds_accepted": 0}, {"atoms": "Si2–C1", "group": "CH₃", "length_ang": 1.856, "bond_order": 0.79, "charge": -0.93, "angle_from_the_leaving_atom": 89}, {"atoms": "Si2–O3", "group": "OH", "length_ang": 1.664, "bond_order": 0.73, "charge": -0.89, "hydrogen_bonds_accepted": 0, "angle_from_the_leaving_atom": 83}, {"atoms": "Si2–O4", "group": "OH₂", "length_ang": 1.712, "bond_order": 0.61, "charge": -0.77, "hydrogen_bonds_accepted": 0, "angle_from_the_leaving_atom": 85}, {"atoms": "Si2–F7", "group": "F", "length_ang": 1.693, "bond_order": 0.53, "charge": -0.64, "hydrogen_bonds_accepted": 0, "angle_from_the_leaving_atom": 172}], "other_changing_bonds": [{"atoms": "O4–H23", "length_ang": 1.135, "bond_order": 0.48}, {"atoms": "O5–H27", "length_ang": 1.052, "bond_order": 0.59}, {"atoms": "O10–H27", "length_ang": 1.448, "bond_order": 0.23}, {"atoms": "O11–H23", "length_ang": 1.292, "bond_order": 0.34}]}, {"point": "the products' complex", "molecules": "SiCH₅O₂F + C₂H₄O₂ + SiH₄O + 3 H₂O", "free_energy_at_25_C_kJ_per_mol": {"ωB97M-V": 7.7, "PBE0-D3(BJ)": 5.2, "r²SCAN-D4": 3.4, "LC-ωPBE-D3(BJ)": 11.2, "ωB97M-V in C-PCM": 11.4}, "energy_without_thermal_terms_by_ωB97M-V_kJ_per_mol": -57.4, "centre": "Si2", "centre's_charge": 1.89, "centre's_neighbours": [{"atoms": "Si2–O5", "group": "OH(Si), which leaves", "length_ang": 3.746, "bond_order": 0, "charge": -0.9, "hydrogen_bonds_accepted": 1}, {"atoms": "Si2–C1", "group": "CH₃", "length_ang": 1.833, "bond_order": 0.82, "charge": -0.94}, {"atoms": "Si2–O3", "group": "OH", "length_ang": 1.64, "bond_order": 0.75, "charge": -0.9, "hydrogen_bonds_accepted": 1}, {"atoms": "Si2–O4", "group": "OH", "length_ang": 1.624, "bond_order": 0.81, "charge": -0.94, "hydrogen_bonds_accepted": 0}, {"atoms": "Si2–F7", "group": "F", "length_ang": 1.63, "bond_order": 0.61, "charge": -0.59, "hydrogen_bonds_accepted": 0}]}], "barrier": {"at_25_C_kJ_per_mol": {"ωB97M-V": 59.0, "PBE0-D3(BJ)": 59.0, "r²SCAN-D4": 50.1, "LC-ωPBE-D3(BJ)": 61.4, "ωB97M-V in C-PCM": 67.1}, "range_over_the_methods_kJ_per_mol": 17.0, "that_range_as_percent_of_ωB97M-V's_barrier": 29, "by_ωB97M-V_it_runs": "from the separate reactants to saddle 1", "its_parts_by_ωB97M-V_kJ_per_mol": {"energy_in_a_vacuum": -9.0, "the_continuum": -1.4, "zero_point_energy": 11.1, "thermal_enthalpy": -3.2, "minus_T_times_entropy": 61.5}, "the_same_rise_by_the_structures'_B3LYP-D4_kJ_per_mol": 58.7}, "rates": [{"celsius": 25, "barrier_by_ωB97M-V_kJ_per_mol": 59.0, "log10_of_the_rate_per_second_with_1_mol_per_L_of_etchant_with_its_parts_together": {"ωB97M-V": 2.5, "PBE0-D3(BJ)": 2.5, "r²SCAN-D4": 4.0, "LC-ωPBE-D3(BJ)": 2.0, "ωB97M-V in C-PCM": 1.0}}, {"celsius": 80, "barrier_by_ωB97M-V_kJ_per_mol": 70.5, "log10_of_the_rate_per_second_with_1_mol_per_L_of_etchant_with_its_parts_together": {"ωB97M-V": 2.4, "PBE0-D3(BJ)": 2.4, "r²SCAN-D4": 3.7, "LC-ωPBE-D3(BJ)": 2.1, "ωB97M-V in C-PCM": 1.2}}], "another_path": {"mechanism": "associative: the centre takes a new group, and the bond breaks afterwards", "points": ["the reactants' complex", "saddle 1", "intermediate 1", {"point": "saddle 4", "what": "Between the two ends of its descents, H27 moves from O13 to O5.", "unstable_mode_per_cm": "599i", "that_mode_mostly_changes": ["O5–H27", "O13–H27"], "free_energy_at_25_C_kJ_per_mol": {"ωB97M-V": 52.0, "PBE0-D3(BJ)": 54.7, "r²SCAN-D4": 47.7, "LC-ωPBE-D3(BJ)": 52.3, "ωB97M-V in C-PCM": 60.2}, "energy_without_thermal_terms_by_ωB97M-V_kJ_per_mol": -14.3, "centre": "Si2", "centre's_charge": 1.82, "centre's_neighbours": [{"atoms": "Si2–O5", "group": "OH(Si), which leaves", "length_ang": 1.881, "bond_order": 0.41, "charge": -0.92, "hydrogen_bonds_accepted": 0}, {"atoms": "Si2–C1", "group": "CH₃", "length_ang": 1.864, "bond_order": 0.78, "charge": -0.93, "angle_from_the_leaving_atom": 91}, {"atoms": "Si2–O3", "group": "OH", "length_ang": 1.674, "bond_order": 0.72, "charge": -0.89, "hydrogen_bonds_accepted": 0, "angle_from_the_leaving_atom": 85}, {"atoms": "Si2–O4", "group": "OH", "length_ang": 1.711, "bond_order": 0.63, "charge": -0.83, "hydrogen_bonds_accepted": 2, "angle_from_the_leaving_atom": 86}, {"atoms": "Si2–F7", "group": "F", "length_ang": 1.729, "bond_order": 0.49, "charge": -0.66, "hydrogen_bonds_accepted": 0, "angle_from_the_leaving_atom": 173}], "other_changing_bonds": [{"atoms": "O5–H27", "length_ang": 1.209, "bond_order": 0.41}, {"atoms": "O13–H27", "length_ang": 1.212, "bond_order": 0.42}]}, {"point": "intermediate 3", "what": "an adduct", "molecules": "Si₂CH₉O₃F + C₂H₄O₂ + 3 H₂O", "free_energy_at_25_C_kJ_per_mol": {"ωB97M-V": 40.7, "PBE0-D3(BJ)": 48.1, "r²SCAN-D4": 42.8, "LC-ωPBE-D3(BJ)": 46.1, "ωB97M-V in C-PCM": 43.2}, "energy_without_thermal_terms_by_ωB97M-V_kJ_per_mol": -22.0, "centre": "Si2", "centre's_charge": 1.84, "centre's_neighbours": [{"atoms": "Si2–O5", "group": "OH(Si), which leaves", "length_ang": 2.072, "bond_order": 0.28, "charge": -0.85, "hydrogen_bonds_accepted": 0}, {"atoms": "Si2–C1", "group": "CH₃", "length_ang": 1.859, "bond_order": 0.79, "charge": -0.93, "angle_from_the_leaving_atom": 87}, {"atoms": "Si2–O3", "group": "OH", "length_ang": 1.666, "bond_order": 0.72, "charge": -0.9, "hydrogen_bonds_accepted": 0, "angle_from_the_leaving_atom": 81}, {"atoms": "Si2–O4", "group": "OH", "length_ang": 1.666, "bond_order": 0.7, "charge": -0.87, "hydrogen_bonds_accepted": 1, "angle_from_the_leaving_atom": 83}, {"atoms": "Si2–F7", "group": "F", "length_ang": 1.693, "bond_order": 0.53, "charge": -0.64, "hydrogen_bonds_accepted": 0, "angle_from_the_leaving_atom": 174}]}, {"point": "saddle 5", "what": "Between the two ends of its descents, Si2–O5 breaks.", "unstable_mode_per_cm": "99i", "that_mode_mostly_changes": ["Si2–O5"], "free_energy_at_25_C_kJ_per_mol": {"ωB97M-V": 40.6, "PBE0-D3(BJ)": 48.5, "r²SCAN-D4": 43.4, "LC-ωPBE-D3(BJ)": 47.5, "ωB97M-V in C-PCM": 43.1}, "energy_without_thermal_terms_by_ωB97M-V_kJ_per_mol": -21.4, "note": "By ωB97M-V, with the thermal terms, it lies under a neighbouring minimum, and so is no barrier from that side.", "centre": "Si2", "centre's_charge": 1.85, "centre's_neighbours": [{"atoms": "Si2–O5", "group": "OH(Si), which leaves", "length_ang": 2.234, "bond_order": 0.21, "charge": -0.87, "hydrogen_bonds_accepted": 0}, {"atoms": "Si2–C1", "group": "CH₃", "length_ang": 1.853, "bond_order": 0.8, "charge": -0.93, "angle_from_the_leaving_atom": 84}, {"atoms": "Si2–O3", "group": "OH", "length_ang": 1.659, "bond_order": 0.73, "charge": -0.9, "hydrogen_bonds_accepted": 0, "angle_from_the_leaving_atom": 79}, {"atoms": "Si2–O4", "group": "OH", "length_ang": 1.658, "bond_order": 0.71, "charge": -0.88, "hydrogen_bonds_accepted": 1, "angle_from_the_leaving_atom": 81}, {"atoms": "Si2–F7", "group": "F", "length_ang": 1.674, "bond_order": 0.55, "charge": -0.63, "hydrogen_bonds_accepted": 0, "angle_from_the_leaving_atom": 175}]}, "the products' complex"], "barrier_at_25_C_kJ_per_mol": {"ωB97M-V": 59.0, "PBE0-D3(BJ)": 59.0, "r²SCAN-D4": 50.1, "LC-ωPBE-D3(BJ)": 61.4, "ωB97M-V in C-PCM": 67.1}}, "net_reaction": {"about": "That bond's reaction with the neutral reagent, between separate molecules in the continuum with no explicit water, each at 1 mol/L but for water, which is pure. Against eight measured equilibria, ωB97M-V's net reactions are 28 kJ/mol (109%) too favourable for the four in which HF replaces a borate's OH, and 6 (47%) off on average for the rest. Against the NBS tables (Wagman et al., J. Phys. Chem. Ref. Data 11, Suppl. 2, 1982), ωB97M-V in SMD hydrates a lone HF 14 kJ/mol (43%) too weakly, and a water 4 kJ/mol (16%) too strongly, which by itself makes the side with HF too high.", "smiles": "C[Si](O)(O)O[SiH3] + F >> C[Si](O)(O)F + O[SiH3]", "free_energy_at_25_C_kJ_per_mol": {"ωB97M-V": -34.7, "PBE0-D3(BJ)": -32.7, "r²SCAN-D4": -36.9, "LC-ωPBE-D3(BJ)": -32.0, "CCSD(T)": -32.4, "ωB97M-V in C-PCM": -31.3}, "energy_without_thermal_terms_by_ωB97M-V_kJ_per_mol": -27.6}, "other_saddles_or_held_points": {"about": "These are the structures' own B3LYP-D4 energies, with no thermal terms, above the reactants' complex. None is on the paths above.", "list": [{"between": ["the products' complex", "intermediate 1"], "is_a_saddle": true, "energy_kJ_per_mol": 54.2, "changing_bonds_ang": ["Si–O 1.91", "O–H 1.18", "O–H 1.24"]}]}, "starts_in_the_search": 8428, "series": ["Si–OSiH₃, with OH or CH₃ on the centre, in which what changes is the number of CH₃ groups on the centre", "Si(OH)₂R–OSiH₃, in which what changes is the group R on the centre", "Si(CH₃)(OH)₂–OSiH₃ with each etchant"], "structures_ang": {"the separate cluster": ["C -0.397 -0.706 -1.971", "Si 0.187 -0.639 -0.228", "O 1.637 -1.423 -0.179", "O -0.876 -1.294 0.856", "O 0.368 0.902 0.288", "Si 0.000 2.008 1.450", "H -0.552 -1.749 -2.290", "H -1.351 -0.166 -2.078", "H 0.341 -0.245 -2.646", "H 2.095 -1.509 0.671", "H -1.137 -2.221 0.750", "H 0.542 1.575 2.761", "H 0.614 3.298 1.059", "H -1.471 2.168 1.558"], "the reactants' complex": ["C 2.359 -2.435 -0.518", "Si 0.684 -1.703 -0.349", "O 0.589 -0.351 -1.300", "O 0.296 -1.255 1.196", "O -0.476 -2.767 -0.785", "Si -2.069 -3.039 -1.101", "F 1.925 0.343 2.316", "C -3.569 1.583 0.763", "C -2.252 0.889 0.602", "O -1.410 1.220 -0.239", "O -2.065 -0.110 1.437", "O 2.886 1.144 -1.503", "O 2.426 2.146 0.881", "O 0.181 3.453 0.426", "H 2.433 -3.376 0.049", "H 2.584 -2.648 -1.576", "H 3.122 -1.738 -0.137", "H -0.103 0.289 -1.008", "H 0.939 -0.638 1.668", "H -2.760 -3.454 0.143", "H -2.702 -1.806 -1.629", "H -2.163 -4.122 -2.107", "H -1.150 -0.532 1.338", "H -4.381 0.855 0.607", "H -3.660 2.408 0.048", "H -3.660 1.959 1.794", "H -0.440 2.769 0.101", "H 3.643 0.541 -1.548", "H 2.087 0.563 -1.541", "H 2.679 1.766 -0.020", "H 2.182 1.280 1.574", "H 0.262 4.090 -0.301", "H 1.583 2.675 0.721"], "saddle 1": ["C -1.453 -0.259 1.694", "Si 0.384 0.007 1.719", "O 1.137 0.650 3.051", "O 1.111 0.286 0.235", "O 0.974 -1.579 1.924", "Si 2.243 -2.220 2.755", "F -0.171 2.134 1.508", "C -2.047 2.906 -2.633", "C -1.165 2.510 -1.486", "O -0.160 1.795 -1.632", "O -1.537 2.957 -0.319", "O 1.369 -1.567 -1.496", "O 0.078 -3.283 -0.073", "O 0.050 -0.342 -3.320", "H -1.927 0.241 2.552", "H -1.896 0.163 0.780", "H -1.697 -1.331 1.739", "H 0.980 1.604 3.129", "H 0.704 0.998 -0.317", "H 2.389 -3.629 2.314", "H 1.997 -2.197 4.218", "H 3.503 -1.490 2.467", "H -0.886 -3.264 -0.182", "H -3.016 2.392 -2.523", "H -1.591 2.626 -3.590", "H -2.242 3.988 -2.601", "H 0.261 -2.756 0.740", "H -0.050 0.525 -2.854", "H 1.349 -0.830 -0.773", "H 0.820 -2.321 -1.082", "H -0.925 2.598 0.464", "H 0.561 -0.152 -4.123", "H 0.848 -1.161 -2.286"], "intermediate 1": ["C -1.495 -0.336 1.741", "Si 0.320 0.109 1.732", "O 1.131 0.622 3.109", "O 1.093 0.269 0.226", "O 0.947 -1.517 1.921", "Si 2.281 -2.092 2.679", "F -0.188 1.909 1.515", "C -1.985 2.968 -2.713", "C -1.139 2.502 -1.568", "O -0.117 1.823 -1.708", "O -1.572 2.875 -0.383", "O 1.317 -1.617 -1.419", "O -0.021 -3.249 0.064", "O 0.079 -0.404 -3.331", "H -1.962 -0.035 0.789", "H -1.668 -1.412 1.887", "H -2.018 0.213 2.541", "H 1.040 1.570 3.281", "H 0.751 0.993 -0.345", "H 2.491 -3.488 2.216", "H 2.121 -2.116 4.156", "H 3.499 -1.305 2.351", "H -0.984 -3.183 -0.020", "H -3.012 2.595 -2.583", "H -1.572 2.617 -3.666", "H -2.032 4.068 -2.703", "H 0.217 -2.675 0.839", "H 0.000 0.483 -2.908", "H 1.294 -0.847 -0.708", "H 0.743 -2.345 -0.995", "H -0.998 2.497 0.360", "H 0.611 -0.265 -4.131", "H 0.829 -1.230 -2.230"], "saddle 2": ["C -1.200 0.170 2.146", "Si 0.563 0.467 1.615", "O 1.715 1.185 2.595", "O 0.951 0.224 -0.059", "O 1.178 -1.125 1.972", "Si 2.638 -1.655 2.501", "F 0.091 2.158 1.071", "C -2.268 2.587 -3.002", "C -1.320 2.254 -1.894", "O -0.378 1.464 -2.019", "O -1.564 2.873 -0.759", "O -0.275 -1.019 -3.314", "O -0.292 -3.115 0.769", "O 1.086 -1.909 -1.186", "H -1.854 0.149 1.259", "H -1.326 -0.777 2.689", "H -1.554 0.994 2.785", "H 1.703 2.153 2.579", "H 0.523 0.822 -0.728", "H 2.669 -3.128 2.313", "H 2.846 -1.366 3.943", "H 3.762 -1.060 1.732", "H 0.001 -3.984 1.083", "H -3.293 2.330 -2.690", "H -2.002 2.041 -3.914", "H -2.244 3.672 -3.188", "H 0.172 -2.459 1.344", "H 0.549 -2.521 -0.611", "H -0.405 -0.102 -2.987", "H -1.170 -1.375 -3.429", "H -0.912 2.597 -0.043", "H 0.550 -1.717 -2.007", "H 1.058 -0.831 -0.566"], "intermediate 2": ["C 2.741 0.761 1.955", "Si 1.123 0.783 1.045", "O 1.050 0.548 -0.607", "O 1.178 -1.307 1.262", "O -0.315 0.601 1.846", "Si -1.585 1.559 2.260", "F 0.972 2.460 0.873", "C -3.355 1.778 -2.216", "C -2.214 1.020 -1.604", "O -1.034 1.563 -1.836", "O -2.366 0.002 -0.931", "O -0.901 -2.199 -0.255", "O 1.248 -1.889 -1.893", "O 3.229 -2.462 -0.100", "H 3.190 1.763 2.002", "H 2.586 0.400 2.985", "H 3.457 0.077 1.474", "H 1.198 -0.339 -1.010", "H 1.966 -1.758 0.862", "H -2.073 2.359 1.112", "H -1.204 2.481 3.360", "H -2.674 0.671 2.732", "H 0.389 -1.722 0.833", "H -4.278 1.188 -2.171", "H -3.491 2.714 -1.650", "H -3.120 2.051 -3.255", "H -0.275 1.100 -1.355", "H -1.535 -2.908 -0.074", "H -1.433 -1.397 -0.476", "H 0.407 -2.194 -1.478", "H 1.101 -1.887 -2.850", "H 3.359 -3.410 0.058", "H 2.657 -2.408 -0.899"], "saddle 3": ["C 1.441 2.175 -2.009", "Si 1.877 0.552 -1.220", "O 3.400 0.226 -0.634", "O 0.584 -0.464 -0.746", "O 1.647 1.368 0.543", "Si 2.799 1.481 1.768", "F 2.095 -0.358 -2.631", "C -2.764 1.225 2.056", "C -1.461 1.054 1.325", "O -0.671 2.025 1.199", "O -1.203 -0.111 0.853", "O -2.873 -2.265 1.118", "O -0.288 -2.304 -2.296", "O -2.261 -3.705 -1.112", "H 0.451 2.511 -1.662", "H 1.427 2.114 -3.106", "H 2.167 2.947 -1.707", "H 3.973 -0.291 -1.219", "H 0.247 -1.187 -1.393", "H 3.211 0.144 2.240", "H 3.957 2.275 1.313", "H 2.102 2.197 2.863", "H -0.209 -0.260 0.041", "H -2.889 2.255 2.410", "H -2.791 0.530 2.910", "H -3.595 0.953 1.388", "H 0.673 1.682 0.784", "H -2.282 -1.474 1.072", "H -2.640 -2.704 1.951", "H -0.658 -1.946 -3.118", "H -1.025 -2.824 -1.872", "H -1.954 -4.584 -0.842", "H -2.486 -3.236 -0.266"], "the products' complex": ["C 2.784 -3.272 0.589", "Si 2.419 -1.481 0.444", "O 1.632 -1.190 -0.965", "O 1.603 -0.963 1.748", "O -0.997 -1.821 -1.055", "Si -1.778 -1.835 0.411", "F 3.808 -0.632 0.362", "C -2.572 2.811 1.102", "C -1.836 2.214 -0.058", "O -0.602 2.124 -0.089", "O -2.601 1.764 -1.022", "O 1.114 1.193 -1.970", "O -1.426 0.302 -2.802", "O 0.922 1.580 2.121", "H 3.331 -3.487 1.520", "H 1.844 -3.848 0.601", "H 3.390 -3.618 -0.262", "H -0.017 -1.666 -1.045", "H 1.352 -0.003 1.865", "H -3.202 -2.103 0.109", "H -1.234 -2.904 1.285", "H -1.650 -0.533 1.108", "H -2.084 1.244 -1.741", "H -3.476 3.336 0.765", "H -1.916 3.480 1.671", "H -2.887 1.982 1.759", "H 1.696 2.163 2.119", "H 1.528 -0.262 -1.329", "H 0.525 1.624 -1.302", "H -1.353 -0.530 -2.279", "H -0.503 0.624 -2.846", "H 0.371 1.879 1.359", "H 1.815 1.829 -2.174"], "saddle 4": ["C 2.367 2.122 -1.131", "Si 1.042 1.883 0.160", "O -0.324 2.848 0.216", "O 1.142 0.496 1.157", "O 0.047 0.806 -1.018", "Si -1.497 1.085 -1.585", "F 1.819 2.817 1.390", "C -3.145 -1.582 1.869", "C -1.943 -0.687 1.952", "O -0.891 -1.159 1.287", "O -1.909 0.379 2.552", "O -0.849 -2.880 -0.927", "O 1.060 -1.251 -1.794", "O 2.861 -1.480 0.149", "H 1.933 2.592 -2.028", "H 2.768 1.146 -1.446", "H 3.202 2.743 -0.777", "H -0.267 3.600 0.822", "H 1.510 0.695 2.032", "H -2.504 1.072 -0.502", "H -1.776 -0.047 -2.504", "H -1.576 2.348 -2.351", "H -0.117 -0.508 1.284", "H -3.494 -1.608 0.825", "H -3.947 -1.212 2.518", "H -2.868 -2.609 2.149", "H 0.570 -0.211 -1.411", "H -0.961 -2.389 -0.084", "H -0.568 -3.771 -0.667", "H 0.386 -1.954 -1.553", "H 1.831 -1.411 -1.176", "H 2.362 -0.774 0.617", "H 3.736 -1.101 -0.023"], "intermediate 3": ["C -1.763 2.243 1.552", "Si -0.370 2.181 0.323", "O 1.027 3.041 0.613", "O -0.282 0.894 -0.731", "O 0.564 0.861 1.619", "Si 2.147 0.905 2.166", "F -0.992 3.267 -0.817", "C 2.254 -3.162 -1.061", "C 1.151 -2.173 -0.827", "O 0.000 -2.507 -0.518", "O 1.512 -0.921 -0.973", "O -1.616 0.687 -3.042", "O -0.820 -1.314 1.860", "O -2.330 -1.677 -1.876", "H -2.584 2.886 1.202", "H -2.166 1.234 1.734", "H -1.403 2.630 2.518", "H 1.124 3.852 0.092", "H -0.765 0.973 -1.597", "H 3.100 0.997 1.041", "H 2.357 -0.372 2.889", "H 2.327 2.039 3.097", "H -0.673 -1.754 0.994", "H 1.897 -4.186 -0.903", "H 3.090 -2.941 -0.379", "H 2.631 -3.047 -2.089", "H 0.029 0.007 1.748", "H -2.393 1.261 -3.129", "H -1.967 -0.183 -2.727", "H -1.763 -1.086 1.876", "H 0.751 -0.253 -0.826", "H -1.519 -1.948 -1.395", "H -2.554 -2.435 -2.437"], "saddle 5": ["C -1.754 2.272 1.561", "Si -0.418 2.244 0.277", "O 1.001 3.047 0.581", "O -0.318 0.927 -0.724", "O 0.584 0.826 1.682", "Si 2.182 0.840 2.148", "F -1.046 3.317 -0.844", "C 2.260 -3.121 -1.022", "C 1.141 -2.144 -0.818", "O -0.009 -2.488 -0.521", "O 1.492 -0.889 -0.966", "O -1.618 0.669 -3.029", "O -0.872 -1.346 1.873", "O -2.330 -1.716 -1.919", "H -2.594 2.907 1.241", "H -2.136 1.258 1.750", "H -1.364 2.663 2.514", "H 1.151 3.840 0.046", "H -0.802 0.970 -1.596", "H 3.086 0.943 0.983", "H 2.441 -0.439 2.855", "H 2.421 1.972 3.072", "H -0.712 -1.764 0.999", "H 1.886 -4.150 -0.989", "H 3.007 -2.971 -0.226", "H 2.761 -2.922 -1.982", "H 0.043 -0.015 1.795", "H -2.399 1.234 -3.131", "H -1.967 -0.211 -2.735", "H -1.805 -1.081 1.861", "H 0.729 -0.228 -0.815", "H -1.523 -1.972 -1.423", "H -2.520 -2.471 -2.497"]}, "run_times": ["search by a learned potential (OrbMol-v2) plus a model of solvation (33 atoms): 1,020 s on 32 vCPUs (AMD EPYC).", "convergence of saddles, with the descents to their ends, by B3LYP-D4 in C-PCM water, in PySCF, 6 runs (33 atoms): 547 to 1,219 s each on 16 vCPUs (AMD EPYC, Intel Xeon).", "relaxation of the lowest candidates by B3LYP-D4 in C-PCM water, in PySCF, 6 runs (33 atoms): 421 to 831 s each on 16 vCPUs (AMD EPYC, Intel Xeon).", "vibrations by B3LYP-D4 in C-PCM water, in PySCF, 10 runs (33 atoms): 754 to 1,178 s each on 32 vCPUs (AMD EPYC, Intel Xeon).", "def2-TZVPD single points in PySCF, in four functionals in SMD water, and in ωB97M-V also in C-PCM and a vacuum, 12 runs (33 atoms): 760 to 1,337 s each on 8 vCPUs (AMD EPYC, Intel Xeon).", "search by a learned potential (OrbMol-v2) plus a model of solvation, 3 runs (14 to 19 atoms): 100 to 799 s each on 16 vCPUs (AMD EPYC, Intel Xeon).", "relaxation of the lowest candidates by B3LYP-D4 in C-PCM water, in PySCF, 6 runs (2 to 19 atoms): 12 to 205 s each on 4 vCPUs (AMD EPYC, Intel Xeon).", "vibrations by B3LYP-D4 in C-PCM water, in PySCF, 4 runs (2 to 14 atoms): 7 to 393 s each on 4 vCPUs (AMD EPYC, Intel Xeon).", "vibrations by B3LYP-D4 in C-PCM water, in PySCF, 2 runs (19 atoms): 214 to 224 s each on 16 vCPUs (AMD EPYC).", "def2-TZVPD single points in PySCF, in four functionals in SMD water, and in ωB97M-V also in C-PCM and a vacuum, 6 runs (2 to 19 atoms): 11 to 358 s each on 4 vCPUs (AMD EPYC).", "search by a learned potential (OrbMol-v2) plus a model of solvation, 3 runs (2 to 10 atoms): 11 to 195 s each on 4 vCPUs (AMD EPYC)."]}